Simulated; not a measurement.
{"formula": "Be2C", "space_group": "Fm-3m", "property": "relaxed structure and ground state", "method": {"name": "LAK", "program": "VASP 6.6.1", "in_general": "The crystal is relaxed with density functional theory in VASP, a plane-wave PAW code, using LAK, a meta-GGA functional, with spin. DFT starts from a learned potential's guess (PET-MAD or PET-OMat) where that lies near the starting structure, and from the starting structure too where the guess goes far. A few collinear magnetic orders are tried wherever a moment survives, and the relaxation keeps the starting symmetry unless such an order lowers it. All this is at 0 K, for perfectly ordered crystals, without zero-point energy, spin–orbit coupling, a Hubbard U or long-range dispersion forces. VASP gives the energies, forces and stresses, and our own optimiser moves the atoms and the cell, with the stress corrected for the finite cutoff."}, "structure": {"cell": {"a": 4.32}, "sites": [["Be", "8c", 0.25, 0.25, 0.25], ["C", "4a", 0, 0, 0]], "relaxed_in": "LAK", "starting_structure": "a measured one from the Crystallography Open Database", "before_relaxation": {"space_group": "Fm-3m", "cell": {"a": 4.33}, "sites": [["Be", "8c", 0.25, 0.25, 0.25], ["C", "4a", 0, 0, 0]]}}, "values": {"volume_Å3_per_atom": 6.72, "density_g_per_cm3": 2.47, "formation_energy_eV_per_atom": -0.192, "band_gap_eV": 1.82, "least_direct_gap_eV": 4.73, "magnetic_order": "none"}, "measured": ["Measured at an unlisted temperature: a = 4.330 Å (Wyckoff, Crystal Structures, volume 1, 1963; COD 9009053). The relaxed volume is 0.7% smaller."], "notes_on_the_results": {"notes": ["Relaxed Be₂C: space group Fm-3m, 3 atoms in the primitive cell, 6.72 Å³ per atom, 2.47 g/cm³", "Neighbours: Be has 4 C at 1.87 Å [BeC₄ tetrahedron]. C has 8 Be at 1.87 Å [CBe₈ cube]. The shortest Be–Be distance is 2.16 Å.", "Formation energy: −0.192 eV per atom, from hcp Be (space group P6_3/mmc) and graphite (space group P6_3/mmc).", "Magnetism: no moments survive from a start with parallel spins.", "Band gap (LAK): 1.82 eV, indirect, from Γ to X. The least direct gap is 4.73 eV, at Γ."]}, "run_times": {"this_calculation": ["VASP, LAK single point, 2 runs (3 atoms): 11 s (10×10×10 k-mesh) and 14 s (6×6×6 k-mesh, spin-polarised, light settings) on 4 vCPUs (AMD EPYC).", "The learned potential PET-OMat, finite-difference Hessian to precondition DFT's relaxation (3 atoms): 12 s on 4 vCPUs (AMD EPYC).", "VASP, LAK relaxation (3 atoms, 6×6×6 k-mesh, 3 steps): 20 s on 4 vCPUs (AMD EPYC).", "VASP, LAK single point with band energies (3 atoms, 432 k-points, bands at 142 k-points): 37 s on 4 vCPUs (AMD EPYC).", "Together these used 6.3 vCPU-minutes."]}}